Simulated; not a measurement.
{"formula": "BiSn3Te4", "space_group": "R-3m", "property": "relaxed structure and formation energy", "method": {"name": "r²SCAN+rVV10", "program": "dft"}, "notes": ["A learned potential took the relaxation's first steps, and DFT finished it. No distortion of lower symmetry was looked for, except any that an order of spins or orbitals brings, so the crystal may be unstable against one.", "The values with spin–orbit coupling rest on a further run, with no atom moved. All the others leave it out.", "The hull is built from a list of measured and predicted phases of these elements, in the same method. Most of those were relaxed by a learned potential and then loosely by DFT, which in a few left the potential's cell as it was.", "Without spin–orbit coupling, which lowers free atoms of Tl, Pb, Bi and Po, the cohesive energy is too high.", "The states at the Fermi level are averaged over about 0.1 eV.", "A label such as Sn1 counts that element's sites, in the structure's order.", "The formation energy is relative to rhombohedral Bi, grey Sn and trigonal Te."], "caution": "Some of these results are doubtful; see the notes after them.", "structure": {"cell": {"a": 4.589, "c": 41.88}, "sites": [["Bi", "3a", 0, 0, 0], ["Sn", "3b", 0, 0, 0.5], ["Sn", "6c", 0, 0, 0.2491], ["Te", "6c", 0, 0, 0.1249], ["Te", "6c", 0, 0, 0.3755]], "relaxed_in": "r²SCAN+rVV10", "before_relaxation": {"source": "a calculated one from the Materials Project", "space_group": "R-3m", "cell": {"a": 4.664, "c": 42.22}, "sites": [["Bi", "3a", 0, 0, 0], ["Sn", "3b", 0, 0, 0.5], ["Sn", "6c", 0, 0, 0.249], ["Te", "6c", 0, 0, 0.1246], ["Te", "6c", 0, 0, 0.3747]]}}, "values": {"formation_energy_eV_per_atom": -0.202, "energy_above_hull_meV_per_atom": 69, "cohesive_energy_eV_per_atom": 3.07, "band_gap_eV": 0.0, "states_at_fermi_level_per_eV_per_atom": 0.53, "unenhanced_sommerfeld_coefficient_mJ_per_K2_per_mol_of_atoms": 1.26, "density_g_per_cm3": 7.01, "volume_Å3_per_atom": 31.82, "magnetic_order": "none", "formation_energy_with_spin_orbit_eV_per_atom": -0.203, "band_gap_with_spin_orbit_eV": 0.0, "states_at_fermi_level_with_spin_orbit_per_eV_per_atom": 0.46, "dimensions_of_bonding": 3, "is_polar": false, "nearest_neighbours_Å": {"Sn–Te": 3.15, "Bi–Te": 3.18}, "neighbours": {"Bi": "6 Te at 3.18 Å [BiTe₆ octahedron]", "Sn1": "6 Te at 3.18 Å [SnTe₆ octahedron]", "Sn2": "6 Te (3 at 3.15 and 3 at 3.18 Å) [SnTe₆ octahedron, angles 87 to 94°]", "Te1": "6 Sn (3 at 3.15 and 3 at 3.18 Å)", "Te2": "3 Sn at 3.18 Å and 3 Bi at 3.18 Å"}, "lowest_mixture_of_other_formulas": [{"formula": "SnTe", "space_group": "Fm-3m", "share_of_atoms": 0.708, "formation_energy_eV_per_atom": -0.283, "structure_is_from": "the Materials Project"}, {"formula": "Bi4Te3", "space_group": "R-3m", "share_of_atoms": 0.146, "formation_energy_eV_per_atom": -0.202, "structure_is_from": "the Materials Project"}, {"formula": "Bi2SnTe4", "space_group": "R-3m", "share_of_atoms": 0.146, "formation_energy_eV_per_atom": -0.279, "structure_is_from": "the Materials Project"}], "energy_above_that_mixture_meV_per_atom": 69}, "notes_on_the_results": {"notes": ["In a separate calculation of its elastic constants at 0 K, a strain lowered the structure's energy, so it came out mechanically unstable. These values are for it undistorted.", "Through its 6 Te, Bi shares edges with 6 Bi and 6 Sn, and corners with 6 Sn. Through its 6 Te, Sn1 shares edges with 12 Sn, and corners with 6 Sn (Sn–Te–Sn 179°). Through its 6 Te, Sn2 shares edges with 3 Bi and 9 Sn, and corners with 3 Bi and 3 Sn (Sn–Te–Sn 179°).", "Another structure of this formula, one from the Materials Project in space group R-3m too, with much the same sites, lies 6 meV per atom above the crystal.", "No lower state came from starting with parallel or opposed spins."], "on_the_method": {"known_error": "On compounds with a large volume per atom in our tests, it missed measured formation enthalpies by 0.06 eV per atom and volumes by 1.7% on average. Its competing phases and elements may have used any of our builds. Put on one zero, their energies agreed within 0.13 meV per atom in nine of ten, but about one magnetic run in fifty ended in another state."}}, "run_times": {"relaxation_and_ground_state": ["The learned potential PET-MAD, first guess at the structure, which DFT may not use (8 atoms): 12 s on 4 vCPUs (AMD EPYC).", "r²SCAN+rVV10 single point, 5 runs (8 atoms): from 7 s (128 k-points, light settings) to 16 s (49 k-points, spin-polarised) on 4 vCPUs (AMD EPYC), summing to 62 s.", "r²SCAN+rVV10 single point, 3 runs (16 atoms, 64 k-points, spin-polarised, light settings): 7 to 10 s each on 16 vCPUs (AMD EPYC), summing to 26 s.", "r²SCAN+rVV10 relaxation, 3 runs (8 atoms): from 9 s (169 k-points, 5 steps) to 20 s (128 k-points, spin-polarised, 8 steps) on 16 vCPUs (AMD EPYC), summing to 49 s.", "r²SCAN+rVV10 single point with band energies (8 atoms, 196 k-points, bands at 88 k-points): 10 s on 16 vCPUs (AMD EPYC).", "r²SCAN+rVV10 single point with density of states (8 atoms, 100 k-points, 800-point k-mesh for the density of states): 8 s on 16 vCPUs (AMD EPYC).", "r²SCAN+rVV10+SOC single point with density of states (8 atoms, 100 k-points, 800-point k-mesh for the density of states): 21 s on 16 vCPUs (AMD EPYC).", "Together these used 35 vCPU-minutes."]}}